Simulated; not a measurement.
{"formula": "KCmS2", "space_group": "R-3m", "property": "altermagnetism and spin splitting", "method": {"name": "r²SCAN+rVV10", "program": "dft", "known_error": "Its classing of a given order agreed with a second analysis for all 137 antiferromagnets in our tests, so it is as sure as the calculated order and structure."}, "notes": ["These values belong to the calculated collinear order, which may well not be the real one, and another order would have others.", "The values leave out spin–orbit coupling.", "The remaining notes are on the crystal's structure and ground state.", "Nearly all the compounds of Cm from which the hull is built are copies of like elements' compounds, so a missing competing phase is likelier than usual.", "A non-collinear magnetic order, of which none was calculated, may be lower.", "The gap in r²SCAN+rVV10 is typically 20 to 30% too narrow, by our tests.", "With spin–orbit coupling a gap in r²SCAN+rVV10 is usually too narrow, so it needn't be nearer the real one than the gap without.", "r²SCAN+rVV10 can choose the wrong magnetic order, or give one to a crystal that really has none."], "values": {"is_altermagnet": false, "largest_spin_moment_within_a_sphere_μB": 6.7}, "structure": {"cell": {"a": 4.11, "c": 21.824}, "sites": [["K", "3a", 0, 0, 0], ["Cm", "3b", 0, 0, 0.5], ["S", "6c", 0, 0, 0.236]], "relaxed_in": "r²SCAN+rVV10", "starting_structure": "a calculated one, made by putting other elements into a structure from the Materials Project or the Crystallography Open Database, with its cell estimated from like compounds, by learned potentials and a fit to DFT's volumes"}, "ground_state": {"method": "r²SCAN+rVV10", "program": "dft", "energy_above_hull_meV_per_atom": 0, "magnetic_order": "antiferromagnetic"}, "notes_on_the_results": {"notes": ["In the calculated order, spins are opposed in 2/3 of the Cm–Cm pairs at 4.11 Å. The real crystal's pattern can be another.", "It isn't an altermagnet, since a translation takes one spin's atoms to the other's, which makes the two spins' bands the same at every k-point. None of the orders that were searched is one."]}}